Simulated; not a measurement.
{"property": "capture of carriers at a defect's level", "host": "wurtzite GaN", "formula": "GaN", "space_group": "P6_3mc", "defect": "Li on a site of Ga next to P on a site of N", "symbol": "Li_Ga–P_N", "level": "(+2/+1)", "method": "Every value is calculated by DFT, and not measured, in our plane-wave PAW DFT code. Each is under its method's name: the screened hybrid HSE06; DD-r²SCAN, which is r²SCAN with a share of 1/ε∞ = 0.184 of unscreened exact exchange; the middle-range hybrid HISS; or plain r²SCAN, whose gap is too narrow. The cell has 156 sites, on r²SCAN's lattice, with one mean-value k-point and smooth cutoffs centred on 480 eV (HSE06 and HISS) and 510 eV (DD-r²SCAN and r²SCAN). Each charge's start came from a search of many sites, shapes and spins in r²SCAN and HSE06, on an earlier build. HSE06 relaxed those starts. To find two states that a downhill path joins, one charge's structure is then given the other charge and relaxed. Each method relaxed both states at those spins, and followed each along the line through the minima, with closed shells kept unpolarised. Lower electronic states were searched for at both minima's structures, and not at the other points. The points take a looser SCF tolerance than the default, which moved a test's energy by under 0.2 meV. Where the carrier leaves its orbital on the defect, the difference of the two curves is extended as a straight line. Levels have Kumagai and Oba's correction (Phys. Rev. B 89, 195205), and count from that method's own band edges. The ions beyond the cell are added, as a second vibration that a point charge displaces, to the relaxation energies, Huang–Rhys factors, light, barriers and cross-sections. Cross-sections follow Alkauskas, Yan and Van de Walle (Phys. Rev. B 90, 075202), on each method's anharmonic curves. All take HSE06's electron–phonon coupling with the bands within 26 meV of the edge, uncorrected for the cell's charge, and a point charge's Sommerfeld factor at HSE06's harmonic mean mass. That analysis is by our own code. There is no spin–orbit coupling, dispersion term, vibrational entropy or narrowing of the gap by vibrations.", "lab_check": {"result": "This kind missed most of the marks that were set before it was compared with measurements. Only its levels passed. The figures are HSE06's, mostly for Si, Ge and GaN, and no gate oxide or silicon nitride was checked.", "levels": "Passed in HSE06 and DD-r²SCAN, and missed in the other two. 55 of 57 were found, and missed by 0.13 eV on average (10% of the gap), and by up to 0.67. DD-r²SCAN's missed by 0.13, HISS's by 0.18 and r²SCAN's by 0.28. Differences within a host missed by 0.14 eV, which is 90% of their mean size, though those over 0.2 eV had the right sign in 93% of pairs. The only three in oxides (Ga₂O₃ and ZnO) were all about 0.4 eV too shallow (34 to 71% of their depth). HSE06's gaps of GaN and AlN are 8% too narrow, and the other hybrids' 5 to 16% too wide. Oxides' gaps may be further off.", "relaxation_energies": "Missed. 20 were too large by 0.17 eV on average (53% of the measured mean), as an offset and not a factor, and the other hybrids' were larger still. In GaN about 0.07 eV of that comes from how the measured ones are defined. Changes within a host were good to 28%, and those over 0.1 eV had the right sign in 96% of pairs. Ten phonon energies were 37% too low, largely as they leave out the ions beyond the cell.", "light": "Missed. All 16 energies were too low, by 0.45 eV on average (17%; DD-r²SCAN's missed by 12% and HISS's by 11%) and by up to 1.3 in ZnO, though changes over 0.2 eV within a host all had the right sign. Ten widths in GaN were within 11% on average, but their order was unreliable.", "cross_sections": "Missed badly. 30 of 44 got a value. The 16 that release under three times their relaxation energy were off by a median factor of 10, and by up to 10⁵. The other 14 were off by a median factor of about 6,000, and by up to 10¹⁰ or more, nearly all too low, as were all 7 at attractive centres.", "barriers": "Missed. The cross-sections' own had a value for only 11, which missed by 0.02 eV on average, or as much as their size. Of the 16 classical barriers on the curves, 8 were under 0.1 eV, and the rest were 0.12 to 2.3 eV. So a high barrier or a small cross-section here doesn't show that the real capture is slow."}, "known_error": "A random sample, of 69 levels of 25 defects, was repeated in HSE06 in a cell about twice as large, at one k-point. In gaps over 2 eV the levels moved by 0.3% of the gap on average, the relaxation energies by 1.5% of their mean and the barriers by 5% of theirs. In narrower gaps those were 1.3%, 7% and 27%, the last mostly in a few cases. Cross-sections typically moved under twofold, but at worst by over 10⁵ (in Ge). By the later, fuller set of those repeats, about one in nine distances between the minima, and one in seven Huang–Rhys factors, moved by 10% or more. Searching 26 crossings in all coordinates changed their barriers by about 20% of their mean, and lowered 5 by over 0.1 eV. In a small cell, VASP's HSE06 repeated 172 sums of the two relaxation energies to 0.3% of their mean in the wider gaps, and to 0.5% in the narrower. In one more it ended in another electronic state, and was 55% higher. A barrier that rests on an extended curve is rough. Searching 61 defects again, with three times the random moves, found a lower state at 7 of their 183 stable charges (4%).", "definitions": "Q is the mass-weighted distance along the straight line from the higher charge's minimum (x = 0) to the lower's (x = 1). A charge's relaxation energy is its energy at the other's structure above its own minimum. Its phonon energy is from the cell's curvature along Q about that minimum, and its Huang–Rhys factor counts the phonons in its relaxation. A barrier on the curves is the least classical energy at which the two states meet, with the carrier at its band's edge. Tunnelling or a crossing off the line can make a real activation energy far lower, and a repulsive centre's field adds to it. Marcus's is (released − λ)²/4λ, for the mean relaxation energy λ, where the two are within twofold. A capture is inverted if it releases more than the final charge's relaxation energy. Light's energies are vertical ones, between the level and that band's edge. They're given where they lie in the gap and both charges keep the carrier on the defect, and don't show that it glows. A width is at half height, for a Gaussian. It takes one vibration along the line for all those in the cell, and so is narrower than they would give wherever soft and stiff ones both take part. A cross-section is for direct capture by many phonons alone, into one final structure, and is the coefficient over √(3kT/m), with the density-of-states mass. It leaves out capture through excited or hydrogen-like states, other vibrations, Auger capture and light, so a real one can be far larger. The carrier is taken to be in its band, though many oxides trap holes by themselves. A host's atom between the sites, with an empty site beside it, has sometimes just swung aside by about 1 Å, with its bonds whole. A small v is a vacancy.", "notes_with_values_in_HSE06_unless_they_name_another_method": ["Some of these results are doubtful; see the notes after them."], "band_gap_eV": {"HSE06": 3.21, "DD-r²SCAN": 3.69, "HISS": 4.06, "r²SCAN": 2.36}, "level_above_valence_band_eV": {"HSE06": 2.82, "DD-r²SCAN": 3.0, "HISS": 3.28, "r²SCAN": 2.18}, "distance_between_the_minima_u½Å": {"HSE06": 2.78, "DD-r²SCAN": 2.87, "HISS": 2.96, "r²SCAN": 2.71}, "longest_move_of_an_atom_Å": {"HSE06": 0.38, "DD-r²SCAN": 0.37, "HISS": 0.38, "r²SCAN": 0.36}, "part_of_each_relaxation_energy_from_ions_beyond_the_cell_eV": 0.14, "states": [{"charge": 2, "net_spin_μB": 0, "structure_in_HSE06": "One Li lies between the sites, with 3 N at 1.93 to 2.20 Å, 1 P at 2.21 Å and 3 Ga at 2.31 to 2.65 Å. One P lies between the sites, with 3 N at 1.66 to 1.77 Å, 1 Li at 2.21 Å and 2 Ga at 2.39 to 2.67 Å. A 4-fold site of Ga is empty, 1.32 Å from the Li and 1.03 Å from the P. A 4-fold site of N is empty, 1.26 Å from the Li and 2.96 Å from the P. The two empty sites are 1.95 Å apart. Those two atoms are 2.21 Å apart. Of the host's other atoms, these have drawn apart: N–Ga from 1.95 to 2.83 Å.", "relaxation_energy_eV": {"HSE06": 0.74, "DD-r²SCAN": 0.77, "HISS": 0.83, "r²SCAN": 0.69}, "phonon_energy_meV": {"HSE06": 27, "DD-r²SCAN": 26, "HISS": 26, "r²SCAN": 26}, "Huang_Rhys_factor": {"HSE06": 24.0, "DD-r²SCAN": 25.0, "HISS": 27.0, "r²SCAN": 22.0}}, {"charge": 1, "net_spin_μB": 1, "structure_in_HSE06": "One Li lies between the sites, with 2 N at 1.97 to 2.12 Å, 1 P at 2.18 Å and 3 Ga at 2.28 to 2.65 Å. One P lies between the sites, with 3 N at 1.65 to 1.76 Å, 1 Li at 2.18 Å and 2 Ga at 2.38 to 2.66 Å. A 4-fold site of Ga is empty, 1.19 Å from the Li and 1.04 Å from the P. A 4-fold site of N is empty, 1.00 Å from the Li and 2.97 Å from the P. The two empty sites are 1.95 Å apart. Those two atoms are 2.18 Å apart. Of the host's other atoms, these have drawn apart: N–Ga from 1.95 to 2.85 Å.", "relaxation_is_a_rough_one_from_an_extended_curve_in": "HSE06 and r²SCAN", "relaxation_energy_eV": {"HSE06": 0.77, "DD-r²SCAN": 0.82, "HISS": 0.9, "r²SCAN": 0.69}, "phonon_energy_meV": {"HSE06": 28, "DD-r²SCAN": 28, "HISS": 29, "r²SCAN": 27}, "Huang_Rhys_factor": {"HSE06": 24.0, "DD-r²SCAN": 26.0, "HISS": 28.0, "r²SCAN": 22.0}}], "electron_capture": {"reaction": "Li_Ga–P_N(+2) + e⁻ → Li_Ga–P_N(+1)", "centre": "attractive", "energy_released_eV": {"HSE06": 0.39, "DD-r²SCAN": 0.69, "HISS": 0.78, "r²SCAN": 0.19}, "barrier_on_the_curves_eV": {"HSE06": 0.05, "DD-r²SCAN": 0.01, "HISS": 0.0}, "Marcus's_barrier_eV": {"HSE06": 0.04, "DD-r²SCAN": 0.0, "HISS": 0.0, "r²SCAN": 0.09}, "absorbed_light_that_frees_the_carrier_eV": {"HSE06": 1.13, "DD-r²SCAN": 1.46, "HISS": 1.61, "r²SCAN": 0.87}, "doubts_on_the_cross_section": "An attractive centre often captures much faster through its hydrogen-like states.", "direct_multiphonon_cross_section_at_300_K_cm²": {"HSE06": 5.4e-15, "DD-r²SCAN": 3.2e-14, "HISS": 3.3e-14, "r²SCAN": 5.7e-16}, "its_range_among_the_hybrids_in_decades": 0.8, "in_HSE06": {"coupling_eV_per_u½Å": 0.017, "coupling_taken_at": "Li_Ga–P_N(+1)", "Sommerfeld_factor_at_300_K": 15.0, "coefficient_at_300_K_cm³_per_s": 1.4e-07, "cross_section_cm²": {"150 K": 6.2e-15, "450 K": 4.6e-15}, "its_activation_energy_near_300_K_eV": -0.01}}, "hole_capture": {"reaction": "Li_Ga–P_N(+1) + h⁺ → Li_Ga–P_N(+2)", "centre": "repulsive", "energy_released_eV": {"HSE06": 2.82, "DD-r²SCAN": 3.0, "HISS": 3.28, "r²SCAN": 2.18}, "barrier_on_the_curves_eV": {"HSE06": "over 2.5", "DD-r²SCAN": "over 2.5", "HISS": "over 2.5"}, "Marcus's_barrier_eV": {"HSE06": 1.42, "DD-r²SCAN": 1.53, "HISS": 1.69, "r²SCAN": 0.81}, "emitted_light_eV": {"HSE06": 2.08, "DD-r²SCAN": 2.23, "HISS": 2.45, "r²SCAN": 1.49}, "its_width_at_0_K_eV": {"HSE06": 0.38, "DD-r²SCAN": 0.39, "HISS": 0.4, "r²SCAN": 0.37}, "doubts_on_the_cross_section": "In HSE06 the capture releases over three times its relaxation energy, where one vibration gives far too little, and other routes usually take over.", "direct_multiphonon_cross_section_at_300_K_cm²": {"HSE06": "under 1e-24", "DD-r²SCAN": "under 1e-24", "HISS": "under 1e-24", "r²SCAN": "under 1e-24"}, "in_HSE06": {"coupling_eV_per_u½Å": 0.017, "coupling_taken_at": "Li_Ga–P_N(+1)", "Sommerfeld_factor_at_300_K": 0.0056}}, "agreement_between_methods": {"the_level_lies": {"in the gap's upper half": "HSE06, DD-r²SCAN, HISS and r²SCAN"}, "the_lower_barrier_on_the_curves_is": {"the electron's": "HSE06, DD-r²SCAN, HISS and r²SCAN"}, "the_electron's_capture_is": {"not inverted": "HSE06, DD-r²SCAN, HISS and r²SCAN"}, "the_hole's_capture_is": {"inverted": "HSE06, DD-r²SCAN, HISS and r²SCAN"}, "range_of_λ_among_the_hybrids_as_percent_of_its_mean": 14}, "atoms_in_HSE06": {"orbital_that_takes_the_carrier": "By Löwdin's projections at x = 0.5 and one k-point, which can make like atoms differ, it has 36% on Ga3 (mostly p), 9% on Ga1 (mostly p), 8% on Ga2 (mostly p), 6% on N4 (mostly p) and 5% on N5 (mostly p), and 5% on the half of the atoms that is furthest from the defect.", "bonds_and_near_distances_that_change_most_Å_from_+2_to_+1": ["N4–Li1 2.196 → 2.701", "Ga5–Li1 2.615 → 2.897", "Ga2–Li1 2.905 → 2.651", "Ga1–Li1 2.650 → 2.417", "Ga6–N4 2.018 → 1.932", "N3–Li1 2.036 → 2.118"], "columns": "atom | place at x = 0, in Å from the defect's middle | move to x = 1, in Å | moments at x = 0 and 1, in μB | Bader charges likewise", "nearest_atoms": ["Li1 | -0.22 0.30 -0.74 | -0.01 0.18 0.33 | 0.00 0.08 | 0.84 0.82", "P1 | 0.21 -1.36 0.66 | 0.01 -0.01 -0.03 | 0.00 0.01 | 2.10 2.10", "N1 | 1.37 -0.70 -0.33 | -0.01 0.02 -0.01 | 0.00 0.01 | -1.97 -1.97", "N2 | 0.06 -0.54 2.16 | 0.00 -0.01 -0.01 | 0.00 0.01 | -1.86 -1.86", "N3 | -1.34 -1.30 -0.19 | 0.01 -0.01 -0.01 | 0.00 0.00 | -1.88 -1.88", "Ga1 | -1.44 2.40 0.31 | 0.05 0.05 0.06 | 0.00 0.08 | 1.04 1.06", "Ga2 | 1.50 2.39 0.30 | -0.07 0.01 0.04 | 0.00 0.07 | 1.24 1.17", "N4 | -0.04 -0.29 -2.85 | 0.02 -0.07 -0.12 | 0.00 0.07 | -1.71 -1.68", "Ga3 | 0.01 1.63 -2.62 | -0.02 -0.07 0.21 | 0.00 0.31 | 1.46 1.03", "Ga4 | 1.46 -3.39 0.54 | 0.00 -0.01 0.00 | 0.00 0.00 | 1.59 1.59", "Ga5 | -1.58 -1.33 -2.28 | 0.04 0.03 -0.01 | 0.00 0.01 | 1.68 1.68", "N5 | -1.64 2.44 -2.93 | 0.01 0.00 -0.04 | 0.00 0.06 | -1.67 -1.68", "Ga6 | -0.01 -0.38 -4.87 | 0.00 0.00 -0.04 | 0.00 0.01 | 1.69 1.69"]}, "curves_in_HSE06": {"columns": "x | Q in u½Å | the cell's energy in eV above its own minimum, of Li_Ga–P_N(+2) | of Li_Ga–P_N(+1). Brackets mark a point that the curve leaves out, as one charge's electrons are changing their state there or before it, and a dash one that wasn't obtained.", "points": ["-1.50 | -4.19 | 2.697 | (3.236)", "-1.22 | -3.38 | 1.482 | (2.028)", "-0.88 | -2.46 | 0.662 | (1.215)", "-0.47 | -1.32 | 0.165 | (0.725)", "0.00 | 0.00 | 0.000 | (0.562)", "0.25 | 0.70 | 0.039 | 0.358", "0.50 | 1.39 | 0.154 | 0.165", "0.75 | 2.09 | 0.339 | 0.042", "1.00 | 2.78 | 0.597 | 0.000", "1.46 | 4.05 | 1.257 | 0.154", "1.89 | 5.27 | 2.131 | 0.612", "2.34 | 6.51 | 3.270 | 1.405", "2.81 | 7.81 | 4.750 | 2.598"]}, "host_crystal": {"primitive_cell_Å": ["3.1839 0.0000 0.0000", "-1.5920 2.7574 0.0000", "0.0000 0.0000 5.1846"], "supercell_matrix": [[3, -1, 1], [-2, -3, 2], [1, -2, -2]], "nearest_image_Å": 12.6, "means_over_directions_in_r²SCAN": {"optical_permittivity": 5.43, "static_permittivity": 9.95, "mean_longitudinal_optical_phonon_meV": 91}, "masses_of_one_band_and_valley_in_HSE06": {"electron": {"density_of_states": 0.2, "harmonic_mean": 0.2}, "hole": {"density_of_states": 1.4, "harmonic_mean": 0.51}}}, "notes_on_the_results": {"notes_with_values_in_HSE06_unless_they_name_another_method": ["In Li_Ga–P_N(+2), Li has left its site.", "In Li_Ga–P_N(+2), P has left its site.", "The search for starts, in HSE06 or r²SCAN, met a state well under its own lowest Li_Ga–P_N(+2), at this charge or another, in which the host had rearranged further or another defect had formed. That state wasn't taken as a start.", "This Li_Ga–P_N(+1) lies 1.10 eV above the lowest that was found at that charge, and so is metastable. The level between the two charges' lowest states is at 1.72 eV from the valence band's edge.", "In Li_Ga–P_N(+1), P has left its site.", "Li_Ga–P_N(+1) is never the lowest charge (a negative U), by at least 0.38 eV: +2 and -1 are equal at 1.34 eV from the valence band's edge."]}, "run_times": ["HSE06 relaxation and search for lower electronic states in our DFT code, 4 runs (156 atoms): 22 to 41 s each on one H100.", "HSE06 in our DFT code: both charges' relaxations, the points of both curves, and the searches for lower electronic states (156 atoms): 166 s on one H100.", "HSE06 relaxation of the perfect supercell, and band edges in the primitive cell, in our DFT code (156 atoms): 19 s on one H200.", "HSE06 electron–phonon couplings with the band edges in our DFT code (156 atoms): 87 s on one H100.", "DD-r²SCAN in our DFT code: both charges' relaxations, the points of both curves, and the searches for lower electronic states (156 atoms): 242 s on one H100.", "DD-r²SCAN relaxation of the perfect supercell, and band edges in the primitive cell, in our DFT code (156 atoms): 17 s on one H200.", "HISS in our DFT code: both charges' relaxations, the points of both curves, and the searches for lower electronic states (156 atoms): 204 s on one H100.", "HISS relaxation of the perfect supercell, and band edges in the primitive cell, in our DFT code (156 atoms): 28 s on one H200.", "r²SCAN in our DFT code: both charges' relaxations, the points of both curves, and the searches for lower electronic states (156 atoms): 811 s on 32 vCPUs (Intel Xeon 6975P-C).", "r²SCAN relaxation of the perfect supercell, and band edges in the primitive cell, in our DFT code (156 atoms): 12 s on one H200."]}